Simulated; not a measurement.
{"formula": "Sr2PdHfO6", "space_group": "P2_1/c", "property": "refractive index and optical absorption", "method": {"name": "r²SCAN by independent particles, moved to HSE06's gap, without excitons, local fields, phonons or spin–orbit coupling", "program": "dft", "known_error": "In our tests on 54 crystals with direct gaps over 1.2 eV, it missed the refractive index measured below the gap by 3% on average, while Abbe numbers were about a quarter too high, and absorption near the edge was often only half the measured."}, "notes": ["If this gap lies between the filled and the empty d levels of Pd, excitations within that shell can absorb light far below it.", "The onsets share the error of HSE06's gap. We have no test on such crystals, and in our tests on nine compounds of Pd, Pt or Ir without moments, none an oxide, fluoride or chloride, HSE06 missed the measured gap by 0.3 eV on average, either way.", "The remaining notes are on the crystal's structure and ground state.", "In our tests on compounds of Rh, Ir, Pd, Pt or Au with oxygen or a halogen, the gap in r²SCAN was typically 30 to 50% narrower than HSE06's, which may itself be too wide."], "values": {"refractive_index_at_long_wavelengths": 2.29, "electronic_permittivity": 5.23, "refractive_index_at_589_nm": 2.41, "refractive_index_at_589_nm_by_polarisation": {"along b": 2.4, "at 51° from c": 2.41, "at 15° from a": 2.41}, "birefringence_at_long_wavelengths": 0.01, "birefringence_at_589_nm": 0.011, "abbe_number": 13, "onset_of_direct_absorption_at_1_per_μm_eV": 3.21, "onset_above_band_gap_eV": 0.15, "onset_of_direct_absorption_at_10_per_μm_eV": 3.56, "direct_absorption_at_589_nm_per_μm": 0, "efficiency_of_an_ideal_solar_cell_0.5_μm_thick_by_direct_absorption_percent": 2.8}, "structure": {"cell": {"a": 5.676, "b": 5.649, "c": 9.799, "beta": 125.29}, "sites": [["Sr", "4e", 0.2455, 0.0182, 0.749], ["Pd", "2a", 0, 0, 0], ["Hf", "2d", 0.5, 0, 0.5], ["O", "4e", 0.1927, 0.2285, 0.4714], ["O", "4e", 0.2412, 0.7218, 0.4706], ["O", "4e", 0.3019, 0.0061, 0.2463]], "relaxed_in": "r²SCAN", "starting_structure": "a guess, made by putting other elements into another crystal's structure, and relaxing or resizing it with learned potentials"}, "ground_state": {"method": "r²SCAN", "program": "dft", "energy_above_hull_meV_per_atom": 0, "magnetic_order": "none"}, "notes_on_the_results": {"notes": ["Every transition is moved up by 1.36 eV, which makes the least direct gap 3.07 eV, as in HSE06. That is also its band gap, to within 0.02 eV.", "The transition across r²SCAN's least direct gap, at Γ, is forbidden or nearly so: its Kane energy 2|p|²/m is under 0.01 eV. The first transition at that point whose mean Kane energy is 1 eV or more lies 0.80 eV higher.", "The polarisations' onsets lie close together: their spread, from where one reaches 1 per μm to where all do, is 0.04 eV.", "Up to 10 eV, the mean ε₂, smoothed, has peaks of 7.5 at 4.2 eV, 6.6 at 5.5 eV, 4.5 at 6.4 eV and 4.9 at 8.5 eV.", "Sunlight (AM1.5G) offers 1.6 mA/cm² above the band gap of 3.06 eV, of which a film 500 nm thick on a mirror, with no reflection at its front, absorbs 1.1. With only the radiative loss of a perfect absorber with that gap, a film's efficiency would be 2.8%."]}, "run_times": {"this_property": ["HSE06 single point with band energies (20 atoms, 32 k-points, bands at 2 k-points): 38 s on 16 vCPUs (AMD EPYC).", "r²SCAN single point with independent-particle optics, 2 runs (20 atoms, 72 k-points): 34 s (1 k-point for the optics, 69 empty bands) and 15 min (97 empty bands) on 4 vCPUs (AMD EPYC).", "Together these used 71 vCPU-minutes."]}}